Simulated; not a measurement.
{"formula": "MnPd2Zn", "space_group": "I4/mmm", "property": "magnetic ground state among collinear orders", "method": {"name": "r²SCAN", "program": "dft", "known_error": "On metals of V to Ni other than oxides and halides in our tests, it told rightly whether a magnet has a net moment or is an antiferromagnet in 82 of 96, made strong magnets' net moments 14% too large on average, and gave moments to 13 of 22 that have no magnetic order. Its competing phases and elements may have used any of our builds. Put on one zero, their energies agreed within 0.13 meV per atom in nine of ten, but about one magnetic run in fifty ended in another state."}, "notes": ["The moments are spins alone, and a site's is that within a sphere whose radius is about 0.4 of its atom's shortest bond.", "Plain r²SCAN's moments in the antiferromagnetic metals that we tested were about right where the measured ones are large, but 1 to 2 μB too high where those are about 2 μB or less. Plain r²SCAN also gives moments, small or large, to many metals that have no magnetic order."], "caution": "Some of these results are doubtful; see the notes after them.", "structure": {"cell": {"a": 4.063, "c": 6.955}, "sites": [["Mn", "2a", 0, 0, 0], ["Pd", "4d", 0, 0.5, 0.25], ["Zn", "2b", 0, 0, 0.5]], "relaxed_in": "r²SCAN", "starting_structure": "a calculated one from the Materials Project"}, "values": {"magnetic_order": "antiferromagnetic", "kind_of_order_is_decided_in_this_method": true, "net_moment_μB_per_formula_unit": 0.0, "site_moments_μB": {"Mn": [4.1, -4.1]}, "list_of_orders_from_another_structure_or_filling": [{"order": "the ground state's order (spins opposed in 2/3 of the Mn–Mn pairs at 4.34 Å and none at 6.14 Å)", "energy_meV_per_magnetic_atom": -3.5}, {"order": "parallel spins", "energy_meV_per_magnetic_atom": 0}, {"order": "spins opposed in half of the Mn–Mn pairs at 4.34 Å and all at 6.14 Å", "energy_meV_per_magnetic_atom": 9.7}, {"order": "spins opposed in half of the Mn–Mn pairs at 4.34 Å and 2/3 at 6.14 Å", "energy_meV_per_magnetic_atom": 21}]}, "ground_state": {"method": "r²SCAN", "program": "dft", "energy_above_hull_meV_per_atom": 4}, "notes_on_the_results": {"notes": ["By their coarse meshes of k-points, the list's energies can be several meV off.", "The runs in the list of orders had another structure, spin state or filling of the orbitals than the ground state, so their energies don't measure the coupling of its spins.", "The crystal's relaxation began in space group Fm-3m with 4 atoms in the primitive cell, and didn't keep that symmetry.", "Spins are parallel out to 4.06 Å, and opposed in all of the Mn–Mn pairs at 4.51 Å and in none at 5.75 Å. The spins form alternating (001) layers, 3.5 Å apart. In the usual cubic axes of the undistorted crystal, they are (100) layers.", "This is the lowest state found from five collinear starts. The list's distances and energies, per Mn, are from rougher runs with fewer k-points, on the structure to which parallel spins first relaxed. With the two compared states relaxed and with the full k-points, this state lies 65 meV per Mn below parallel spins. The list leaves out further states, from +34 up.", "This order ends lower than in the list, after a relaxation that strains the crystal by up to 12.5%.", "Parallel spins gain 75 meV per Mn by a distortion that changes the crystal's symmetry, to which an opposed order led, and the comparison allows for that."]}}